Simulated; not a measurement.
{"formula": "Sr2Mg2Sb3", "space_group": "C2/m", "property": "relaxed structure and formation energy", "method": {"name": "r²SCAN+rVV10", "program": "dft", "known_error": "On compounds with a large volume per atom in our tests, it missed measured formation enthalpies by 0.06 eV per atom and volumes by 1.7% on average. Its competing phases and elements may have used one too. Put on one zero, their energies agreed within 0.13 meV per atom in nine of ten, but about one magnetic run in fifty ended in another state."}, "notes": ["A learned potential took the relaxation's first steps, and DFT finished it. No distortion of lower symmetry was looked for, except any that an order of spins or orbitals brings, so the crystal may be unstable against one.", "The values with spin–orbit coupling rest on a further run, with no atom moved. All the others leave it out.", "The hull is built from a list of measured and predicted phases of these elements, in the same method. Most of those were relaxed by a learned potential and then loosely by DFT, which in a few left the potential's cell as it was.", "A label such as Sr1 counts that element's sites, in the structure's order.", "Our list of phases has no other structure of this formula, so none was compared.", "Without spin–orbit coupling, a narrow gap in r²SCAN+rVV10 of a compound of Sb, Te, Hg or Tl can be too wide as well as too narrow."], "caution": "Some of these results are doubtful; see the notes after them.", "structure": {"cell": {"a": 17.389, "b": 4.718, "c": 13.083, "beta": 125.79}, "sites": [["Sr", "4i", 0.1091, 0, 0.4581], ["Sr", "4i", 0.233, 0, 0.832], ["Mg", "4i", 0.0859, 0, 0.1568], ["Mg", "4i", 0.4582, 0, 0.1834], ["Sb", "4i", 0.1197, 0, 0.9678], ["Sb", "4i", 0.3435, 0, 0.6894], ["Sb", "4i", 0.4179, 0, 0.3719]], "relaxed_in": "r²SCAN+rVV10", "before_relaxation": {"source": "a calculated one from the Alexandria database", "space_group": "C2/m", "cell": {"a": 17.546, "b": 4.765, "c": 13.199, "beta": 125.85}, "sites": [["Sr", "4i", 0.1075, 0, 0.4562], ["Sr", "4i", 0.2334, 0, 0.8325], ["Mg", "4i", 0.086, 0, 0.1572], ["Mg", "4i", 0.4586, 0, 0.1843], ["Sb", "4i", 0.12, 0, 0.9678], ["Sb", "4i", 0.3423, 0, 0.6881], ["Sb", "4i", 0.4167, 0, 0.3718]]}}, "values": {"formation_energy_eV_per_atom": -0.982, "energy_above_hull_meV_per_atom": 15, "cohesive_energy_eV_per_atom": 3.25, "band_gap_eV": 0.53, "gap_is_direct": false, "least_direct_gap_eV": 0.64, "density_g_per_cm3": 4.49, "volume_Å3_per_atom": 31.09, "magnetic_order": "none", "formation_energy_with_spin_orbit_eV_per_atom": -0.982, "band_gap_with_spin_orbit_eV": 0.51, "least_direct_gap_with_spin_orbit_eV": 0.61, "dimensions_of_bonding": 3, "is_polar": false, "nearest_neighbours_Å": {"Mg–Sb": 2.82, "Sb–Sb": 2.86, "Sr–Sb": 3.34}, "neighbours": {"Sr1": "7 Sb at 3.37 to 3.68 Å and 3 Mg (1 at 3.72 and 2 at 3.79 Å)", "Sr2": "6 Sb (3 at 3.34 and 3 at 3.37 Å) and 5 Mg (2 at 3.87, 1 at 3.93 and 2 at 3.99 Å)", "Mg1": "4 Sb (1 at 2.86, 2 at 2.87 and 1 at 2.94 Å), 3 Mg (1 at 3.38 and 2 at 3.39 Å) and 3 Sr (1 at 3.72 and 2 at 3.87 Å)", "Mg2": "4 Sb (1 at 2.82, 2 at 2.86 and 1 at 2.93 Å), 2 Mg at 3.39 Å and 5 Sr (2 at 3.79, 1 at 3.93 and 2 at 3.99 Å)", "Sb1": "4 Mg (3 at 2.86 and 1 at 2.94 Å) and 3 Sr at 3.34 Å", "Sb2": "3 Mg (1 at 2.82 and 2 at 2.87 Å) and 4 Sr (2 at 3.37 and 2 at 3.44 Å)", "Sb3": "1 Sb at 2.86 Å, 1 Mg at 2.93 Å and 6 Sr (2 at 3.37, 2 at 3.46 and 2 at 3.68 Å)"}, "lowest_mixture_of_other_formulas": [{"formula": "SrMg2Sb2", "space_group": "P-3m1", "share_of_atoms": 0.714, "formation_energy_eV_per_atom": -0.931, "structure_is_from": "the Materials Project"}, {"formula": "SrSb", "space_group": "P-62m", "share_of_atoms": 0.286, "formation_energy_eV_per_atom": -1.161, "structure_is_by_analogy": true}], "energy_above_that_mixture_meV_per_atom": 15}, "notes_on_the_results": {"notes": ["With a gap as narrow as this crystal's, r²SCAN+rVV10 can put the wrong valley lowest, as it does in Ge.", "The formation energy is relative to fcc Sr (ferromagnetic in r²SCAN+rVV10, unlike the real metal; the moments lower it by about 8 meV per atom), hcp Mg and rhombohedral Sb.", "The relaxed crystal is itself among the listed phases, one from Alexandria.", "No moments survive from a start with parallel spins.", "The band gap is indirect, from the zone-boundary point k = (1, 0, 0) to the zone-boundary point k = (1, 0, −0.5). At their nearest, the two edges' k-points lie 0.30 Å⁻¹ apart. The least direct gap lies at a point near k = (0.61, 0, −0.06). Here k is in the reciprocal axes of the conventional cell."]}, "run_times": {"relaxation_and_ground_state": ["The learned potential PET-MAD, first guess at the structure, which DFT may not use (14 atoms): 12 s on 4 vCPUs (AMD EPYC).", "r²SCAN+rVV10 single point, 2 runs (14 atoms): 11 s (36 k-points) and 21 s (24 k-points, spin-polarised) on 4 vCPUs (AMD EPYC).", "r²SCAN+rVV10 single point (14 atoms, 108 k-points): 10 s on 16 vCPUs (AMD EPYC).", "r²SCAN+rVV10 relaxation (14 atoms, 48 k-points, 5 steps): 15 s on 16 vCPUs (AMD EPYC).", "r²SCAN+rVV10 single point with band energies, 4 runs (14 atoms, 81 k-points): from 10 s (bands at 20 k-points) to 25 s (bands at 115 k-points) on 16 vCPUs, summing to 59 s.", "r²SCAN+rVV10+SOC single point with band energies (14 atoms, 36 k-points, bands at 12 k-points): 20 s on 16 vCPUs (AMD EPYC).", "Together these used 31 vCPU-minutes."]}}